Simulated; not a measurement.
{"formula": "IrWSe4", "space_group": "Cm", "property": "band gap and magnetic moments under pressure", "method": {"name": "r²SCAN+rVV10, from cells of slightly less and more volume with the shape and atoms relaxed, at 0 K", "program": "dft", "known_error": "In our tests of r²SCAN on nine mostly stiff crystals without moments, the gap's dE/d ln V was on average 1.0 eV from the measured one and its dE/dP 7 meV per GPa, though a soft crystal's error per GPa can be many times that, and those tests say nothing of a magnet's slopes."}, "notes": ["Its molecules, chains or layers are only weakly bound to one another, so the modulus, and any slope per GPa, is rough.", "The slopes leave out spin–orbit coupling, which can change them.", "The remaining notes are on the crystal's structure and ground state.", "Without a U, the gap in r²SCAN+rVV10 of a compound with moments on an open d shell can be several times too narrow.", "With spin–orbit coupling a gap in r²SCAN+rVV10 is usually too narrow, so it needn't be nearer the real one than the gap without.", "The magnetic orders were compared without spin–orbit coupling, which is strong on W, and can change which is lowest.", "r²SCAN+rVV10 can choose the wrong magnetic order, or give one to a crystal that really has none."], "caution": "Some of these results are doubtful; see the notes after them.", "structure": {"cell": {"a": 12.803, "b": 3.531, "c": 5.861, "beta": 101.93}, "sites": [["Ir", "2a", 0, 0, 0], ["W", "2a", 0.4957, 0, 0.5969], ["Se", "2a", 0.1033, 0, 0.4168], ["Se", "2a", 0.3962, 0, 0.1508], ["Se", "2a", 0.635, 0, 0.9426], ["Se", "2a", 0.8585, 0, 0.6381]], "relaxed_in": "r²SCAN+rVV10", "starting_structure": "a calculated one from the Alexandria database"}, "values": {"gap_slope_with_pressure_meV_per_GPa": null, "gap_slope_with_log_volume_eV": null, "least_direct_gap_slope_with_log_volume_eV": 0.62, "log_moment_slope_with_log_volume": 0.81, "hydrostatic_bulk_modulus_GPa": 36.0}, "ground_state": {"method": "r²SCAN+rVV10", "program": "dft", "energy_above_hull_meV_per_atom": 101, "band_gap_eV": 0.57, "band_gap_with_spin_orbit_eV": 0.44, "magnetic_order": "antiferromagnetic"}, "notes_on_the_results": {"notes": ["With 2% less and more volume (steps of 0.02 in ln V), and the shape and atoms relaxed, in the same magnetic order, the pressure changes by +0.81 and −0.63 GPa, which is a bulk modulus of 36.0 GPa. Each 1% of volume changes a by 0.74%, b by 0.13% and c by 0.11%, and the angles too.", "The r²SCAN+rVV10 gap changes by −30 meV when squeezed and by +16 meV when stretched. Those make no single slope. The squeezed side alone gives a dE/d ln V of 1.51 eV and the stretched side 0.80, and neither counts as a result.", "The least direct gap changes by −12 meV when squeezed and by +12 meV when stretched, so its dE/d ln V is 0.62 eV and its dE/dP is −17.3 meV per GPa.", "The integral of the spin density's size, which is 0.14 μB per atom, changes by −1.68% when squeezed and by +1.55% when stretched, so d ln m/d ln V is 0.81.", "A slope of under 1 eV in the volume is within the method's error, so even its sign is unsure."]}, "run_times": {"this_property": ["r²SCAN+rVV10 relaxation in a fixed cell, 11 runs (12 atoms, 180 k-points, spin-polarised): from 46 s (1 step) to 2.1 min (6 steps) on 16 vCPUs (Intel Xeon), summing to 15 min.", "r²SCAN+rVV10 single point with band energies, 3 runs (12 atoms, 180 k-points, spin-polarised): from 79 s to 90 s (both of those: bands at 70 k-points) on 16 vCPUs (Intel Xeon), summing to 4.2 min.", "Together these used 5.2 vCPU-hours."]}}